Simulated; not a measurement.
{"formula": "TaNiS3", "space_group": "P2_1/m", "property": "Bader charges", "method": {"name": "r²SCAN+rVV10, with Bader's analysis of the density", "program": "our DFT code", "known_error": "In our tests on over 100 crystals, our DFT code's and VASP's mean charges of an element differed by 0.01 e in the median, and by about 0.3 e at most, in perchlorates, where our DFT code's match a calculation with all the electrons."}, "notes": ["Sites are numbered by element in the order of the structure's list, and are given only where an element's atoms differ by 0.05 e or more.", "A Bader charge is not an oxidation state: in a salt it's usually smaller, and in an alloy it also counts how the atoms share the space.", "Our own script averages the atoms' charges, and gives any maximum of the density on a bond between two like atoms of a non-metal or metalloid to those atoms.", "Electrons between the atoms, as in an electride, count as an atom's unless the density has a maximum there.", "The values leave out spin–orbit coupling."], "structure": {"cell": {"a": 5.818, "b": 3.358, "c": 9.8, "beta": 99.18}, "sites": [["Ni", "2e", 0.1744, 0.25, 0.2622], ["Ta", "2e", 0.4948, 0.25, 0.8107], ["S", "2e", 0.2699, 0.25, 0.0466], ["S", "2e", 0.6753, 0.25, 0.6153], ["S", "2e", 0.7972, 0.25, 0.269]], "relaxed_in": "r²SCAN+rVV10", "starting_structure": "a calculated one from the Alexandria database"}, "values": {"mean_charges_e": {"Ni": 0.44, "Ta": 2.02, "S": -0.82}, "charges_of_unlike_sites_e": {"S1": -0.95, "S2": -0.6, "S3": -0.91}, "mean_basin_volumes_Å3": {"Ni": 12.0, "Ta": 12.1, "S": 23.5}}, "ground_state": {"method": "r²SCAN+rVV10", "program": "our DFT code", "energy_above_hull_meV_per_atom": 105, "magnetic_order": "none"}, "run_times": {"this_property": ["Our DFT code, r²SCAN+rVV10 single point with Bader charges (10 atoms, 448 k-points): 14 s on 16 vCPUs (AMD EPYC)."]}}